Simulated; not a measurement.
{"formula": "AgCuAl2Se4", "space_group": "I-42m", "property": "Seebeck coefficient against doping and temperature", "of": {"carriers": "holes"}, "method": {"name": "Boltzmann equation at a constant relaxation time, on HSE06's bands with spin–orbit coupling, as our own script fitted them to its levels and r²SCAN's", "program": "The DFT code and BoltzTraP2 26.3.1"}, "notes": ["BoltzTraP2 interpolated the bands from 132 k-points that symmetry leaves distinct, and misses further points near the edges by about 1 meV.", "Each mass is that of one parabolic band with as many holes and the same conductivity or Seebeck coefficient.", "The values without an axis are for grains of all orientations side by side.", "While one sign of carrier conducts, the coefficient depends on how the relaxation time changes with energy, and not on its length. The second set of values has scattering in proportion to the density of states, which in doped crystals missed measurements by more, nearly always falling short, and sometimes had the wrong sign.", "Doping only moves the Fermi level in the static crystal's bands, which is crude at 10²¹ per cm³. Phonon drag and polarons are left out, and whether the crystal can be so doped or so heated isn't calculated.", "The remaining notes are on the crystal's structure and ground state.", "r²SCAN puts Cu's and Ag's filled d levels too high, so such a compound's gap is typically 0.6 to 1.1 eV too narrow, and can close."], "caution": "Some of these results are doubtful; see the notes after them.", "structure": {"cell": {"a": 5.595, "c": 11.775}, "sites": [["Ag", "2a", 0, 0, 0], ["Cu", "2b", 0, 0, 0.5], ["Al", "4d", 0, 0.5, 0.25], ["Se", "8i", 0.2346, 0.2346, 0.368]], "relaxed_in": "r²SCAN", "starting_structure": "a calculated one from the Alexandria database"}, "values": {"net_doping_per_cm3": [1e+18, 1e+19, 1e+20, 1e+21], "seebeck_coefficient_microvolt_per_K": {"300 K": [482, 298, 159, 64], "600 K": [642, 446, 262, 124], "900 K": [723, 526, 333, 165]}, "seebeck_coefficient_with_scattering_by_density_of_states_microvolt_per_K": {"300 K": [343, 160, 67, 6], "600 K": [499, 305, 141, 33], "900 K": [591, 394, 209, 68]}, "seebeck_coefficient_by_axis_microvolt_per_K": {"a": {"300 K": [473, 292, 163, 70], "600 K": [649, 453, 272, 134], "900 K": [735, 537, 345, 176]}, "c": {"300 K": [501, 312, 153, 48], "600 K": [627, 430, 242, 95], "900 K": [695, 497, 303, 134]}}, "conductivity_over_relaxation_time_1e18_per_ohm_m_s": {"300 K": [0.036, 0.35, 3.0, 26], "600 K": [0.029, 0.29, 2.8, 24], "900 K": [0.025, 0.25, 2.4, 21]}, "conductivity_over_relaxation_time_by_axis_1e18_per_ohm_m_s": {"a": {"300 K": [0.037, 0.35, 3.0, 28], "600 K": [0.03, 0.3, 2.9, 26], "900 K": [0.026, 0.26, 2.6, 24]}, "c": {"300 K": [0.035, 0.34, 3.2, 22], "600 K": [0.028, 0.28, 2.7, 19], "900 K": [0.021, 0.21, 2.1, 16]}}, "undoped_seebeck_coefficient_microvolt_per_K": {"900 K": -673}, "undoped_seebeck_coefficient_with_scattering_by_density_of_states_microvolt_per_K": {"900 K": -942}, "undoped_seebeck_coefficient_by_axis_microvolt_per_K": {"a": {"900 K": -679}, "c": {"900 K": -656}}, "undoped_conductivity_over_relaxation_time_1e18_per_ohm_m_s": {"900 K": 0.00014}, "undoped_conductivity_over_relaxation_time_by_axis_1e18_per_ohm_m_s": {"a": {"900 K": 0.00016}, "c": {"900 K": 0.00012}}, "undoped_carriers_of_each_sign_per_cm3": {"900 K": 880000000000000.0}, "fermi_level_below_the_valence_band_top_eV": {"300 K": [-0.07, 0.0, 0.08, 0.24], "600 K": [-0.22, -0.1, 0.03, 0.21], "900 K": [-0.41, -0.23, -0.05, 0.17]}, "conductivity_mass_in_electron_masses": {"300 K": [0.78, 0.81, 0.92, 1.1], "600 K": [0.97, 0.97, 1.0, 1.2], "900 K": [1.1, 1.1, 1.2, 1.3]}, "seebeck_mass_in_electron_masses": {"300 K": [0.91, 1.0, 1.4, 2.2], "600 K": [1.6, 1.6, 1.7, 2.3], "900 K": [2.0, 2.0, 2.0, 2.4]}, "highest_power_factor_over_relaxation_time_1e10_W_per_m_K2_s": {"300 K": 11, "600 K": 36, "900 K": 57}, "doping_at_that_power_factor_per_cm3": {"300 K": 1e+21, "600 K": 1e+21, "900 K": 1e+21}, "seebeck_coefficient_at_that_power_factor_microvolt_per_K": {"300 K": 64, "600 K": 124, "900 K": 165}, "with_a_coefficient_of_at_least_100_microvolt_per_K": {"highest_power_factor_over_relaxation_time_1e10_W_per_m_K2_s": {"300 K": 9.4}, "doping_at_that_power_factor_per_cm3": {"300 K": 3e+20}, "seebeck_coefficient_at_that_power_factor_microvolt_per_K": {"300 K": 101}}, "gap_of_these_bands_eV": 1.68}, "ground_state": {"method": "r²SCAN", "program": "dft", "energy_above_hull_meV_per_atom": 34, "magnetic_order": "none"}, "notes_on_the_results": {"notes": ["The bands are r²SCAN's, corrected by a fit to HSE06's own levels at 36 k-points. Near the edges the fit misses a point that is left out of it by about 4 meV, on average.", "The bands have a gap of 1.68 eV, against a gap of 1.06 eV in r²SCAN with spin–orbit coupling.", "Within 0.3 eV of their top, the valence bands have maxima at Γ (one valley), at Γ (one valley, 0.11 eV lower) and at the zone-boundary point k = (0.5, 0.5, 0) (2 valleys, 0.27 eV lower). Here k is in the reciprocal axes of the conventional cell. Valleys with a barrier of under 15 meV between them count as one.", "The undoped values hang on the gap, and the coefficient above all on the assumption that electrons and holes have the same relaxation time. At 900 K they hold only for a perfect crystal, since a real one's defects can outnumber so few carriers. At 900 K the coefficient can be tens of μV/K off, since the sums count no state over 18 kT from the Fermi level. At 300 and 600 K the gap is too wide for the sums to give them.", "The highest power factor is sought among the dopings of 10¹⁷ to 10²¹ per cm³ that give the coefficient the carriers' own sign, and leave the Fermi level within 0.5 eV of the gap. At 300, 600 and 900 K it is still rising at one of those limits. At 300 K its coefficient is under 100 μV/K in size, so the carriers' own conduction of heat would leave a poor thermoelectric."], "on_the_method": {"known_error": "In our only tests with gaps over 1 eV in r²SCAN, on three oxides and TiCoSb, whose gaps reach 2.2 eV, it fell short of all 14 measured coefficients, typically by a third."}}, "run_times": {"this_property": ["r²SCAN+SOC single point with band energies, 4 runs (8 atoms, 75 k-points): from 12 s (bands at 15 k-points) to 30 s (bands at 77 k-points) on 16 vCPUs (AMD EPYC), summing to 74 s.", "r²SCAN+SOC single point with band energies, 3 runs (8 atoms, 75 k-points): from 23 s (bands at 5 k-points) to 26 s (bands at 6 k-points) on 4 vCPUs (AMD EPYC), summing to 75 s.", "Gaussian-process model of a hybrid's correction to the bands, 3 runs: 1 to 2 s each on 4 vCPUs (AMD EPYC), summing to 4 s.", "HSE06+SOC single point with band energies, 2 runs (8 atoms, 3×3×3 k-mesh, light settings): 2.3 min (bands at 12 k-points) and 3.6 min (bands at 18 k-points) on 16 vCPUs (AMD EPYC).", "BoltzTraP2, band interpolation and Boltzmann transport (8 atoms, 10 bands, 132 irreducible k-points): 10 s on 4 vCPUs (AMD EPYC).", "BoltzTraP2, band interpolation and search for valleys (8 atoms, 10 bands, 132 irreducible k-points): 6 s on 4 vCPUs (AMD EPYC).", "Together these used 2.0 vCPU-hours."]}}